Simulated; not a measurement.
{"formula": "Ac2CoSi3", "space_group": "Fmmm", "property": "electric field gradients and quadrupole couplings", "method": {"name": "r²SCAN", "program": "dft", "known_error": "In our tests on 74 crystals, none a known magnet or with a U, 83 quadrupole couplings lay typically 10% from the measured ones, but small ones can be far off, and in four salts with nearly degenerate d orbitals Fe's Mössbauer splittings were mostly 1.6 to 3 times too large."}, "notes": ["The gradients are for atoms at rest. Vzz is the tensor's principal value of largest size. A coupling is the size of eQVzz/h, for the isotope's tabulated quadrupole moment Q (Stone, IAEA, INDC(NDS)-0833, 2021). A site's number counts its element's sites in the structure's order.", "We haven't compared a gradient at Ac1 and Ac2 with measurement, so the known error doesn't cover it.", "The gradients are those of the magnetic state, whose order, uneven filling of the orbitals or slight distortion can give a site a gradient or an asymmetry that the structure's symmetry forbids. Where it makes a site's atoms differ, the largest is given. An NQR line leaves out the hyperfine field of that order, which would split it.", "The values leave out spin–orbit coupling.", "The remaining notes are on the crystal's structure and ground state.", "r²SCAN puts the magnetic metals Cr, Fe and Co too low in energy beside many of their compounds, so one that has been made can seem unstable, most of all where that element is among its competing phases."], "caution": "The crystal's structure or ground state is in some doubt; see the notes after the results.", "values": {"sites": {"Ac1": {"Vzz_1e21_V_per_m2": -12.0, "asymmetry": 0.51}, "Ac2": {"Vzz_1e21_V_per_m2": -9.16, "asymmetry": 0.74}, "Co": {"Vzz_1e21_V_per_m2": -9.39, "asymmetry": 0.79, "Vzz_axis": "at 82° to its shortest bond (to Si)", "isotope": "59Co", "quadrupole_coupling_size_MHz": 95.4, "highest_NQR_line_MHz": 19.1}, "Si1": {"Vzz_1e21_V_per_m2": 2.75, "asymmetry": 0.05}, "Si2": {"Vzz_1e21_V_per_m2": 2.93, "asymmetry": 0.11}}}, "structure": {"cell": {"a": 8.328, "b": 9.271, "c": 14.371}, "sites": [["Ac", "8f", 0.25, 0.25, 0.25], ["Ac", "8h", 0, 0.2495, 0], ["Co", "8i", 0, 0, 0.1633], ["Si", "8i", 0, 0, 0.3268], ["Si", "16n", 0.2431, 0, 0.0857]], "relaxed_in": "r²SCAN", "starting_structure": "a calculated one from the Open Quantum Materials Database"}, "ground_state": {"method": "r²SCAN", "program": "dft", "energy_above_hull_meV_per_atom": 9, "magnetic_order": "antiferromagnetic"}, "notes_on_the_results": {"notes": ["By Löwdin's projections, Co's d orbitals hold 7.85 electrons, and dxy + dx²−y² − (dxz + dyz)/2 − dz² is −0.26, with z along the axis of Vzz. These counts move charge from anions to cations, so they compare only between sites with like neighbours, and to about 0.03 electron. A positive imbalance makes Vzz more positive, but uneven p orbitals, which aren't counted, often outweigh it.", "At Ac1, Ac2, Si1 and Si2, a coarser mesh of k-points may change the gradient by up to a quarter, or by 0.04 × 10²¹ V/m² where it is small.", "The remaining notes are on the crystal's structure and ground state.", "The crystal lies 9 meV per atom above another structure of this formula, one built by analogy in space group P6/mmm.", "Only some starts reach its moments, and DFT often gives such a metal moments that the real one lacks, so this one's may not be real.", "In its magnetic order, a distortion strains the crystal by up to 0.2% and shifts atoms by up to 0.04 Å, which is averaged out in the structure that is given."]}, "run_times": {"this_property": ["r²SCAN single point with electric field gradients, 2 runs (24 atoms, spin-polarised): 5.4 min (192 k-points) and 30 min (400 k-points) on 16 vCPUs (Intel Xeon).", "r²SCAN single point (24 atoms, 180 k-points, spin-polarised): 6.9 min on 16 vCPUs (Intel Xeon).", "Together these used 11 vCPU-hours."]}}